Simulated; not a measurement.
{"formula": "HfAsS", "space_group": "Immm", "property": "electron–phonon coupling and superconductivity", "method": {"name": "Harmonic phonons and their coupling to the electrons by linear response in PBEsol, with spin–orbit coupling, and then the isotropic Eliashberg equations, with an assumed μ* of 0.13, the conventional value (arXiv:cond-mat/9604124), which we take at the phonons' root mean square energy", "program": "dft", "known_error": "In our tests on 11 heavy superconductors it gave 0.4 to 3.4 times the measured transition temperatures, and typically 0.8 times."}, "notes": ["The mesh of phonons stands for a supercell 12 Å wide. The electrons' smearing of 0.4 eV, with which the phonons were calculated, can hide a weak charge-density wave. For the sums over the Fermi surface, the phonons and their coupling were interpolated onto a much denser mesh.", "A transition temperature of zero means that none was found down to 0.1 K.", "It's in PBEsol since we don't run r²SCAN's linear response with spin–orbit coupling."], "caution": "Some of these results are doubtful; see the notes after them.", "values": {"electron_phonon_coupling_lambda": 0.17, "lambda_by_the_element_that_moves": {"Hf": 0.07, "As": 0.06, "S": 0.04}, "three_lowest_branches_share_of_lambda_percent": 20, "most_strongly_coupled_share_of_the_zone_that_gives_half_of_lambda_percent": 11, "superconducting_temperature_K": 0.0, "superconducting_temperature_at_other_mu_star_K": {"0.10": 0, "0.16": 0}, "superconducting_temperature_anisotropic_K": 0.0, "sommerfeld_coefficient_with_phonon_enhancement_mJ_per_K2_per_mol_of_formula_units": 0.99, "states_of_both_spins_at_fermi_level_per_eV_per_atom": 0.12, "plasma_energy_eV": 1.6, "root_mean_square_fermi_speed_1e6_m_per_s": 0.39, "coupling_weighted_logarithmic_mean_phonon_energy_meV": 16, "coupling_weighted_root_mean_square_phonon_energy_meV": 20, "lambda_times_mean_square_phonon_energy_meV2": 69, "phonon_energy_below_which_half_of_lambda_lies_meV": 15, "highest_phonon_energy_meV": 41}, "structure": {"cell": {"a": 3.61, "b": 5.084, "c": 12.357}, "sites": [["Hf", "4i", 0, 0, 0.3619], ["As", "4g", 0, 0.2361, 0], ["S", "4j", 0.5, 0, 0.2133]], "relaxed_in": "r²SCAN", "starting_structure": "a calculated one from the Alexandria database"}, "ground_state": {"method": "r²SCAN", "program": "dft", "energy_above_hull_meV_per_atom": 0, "magnetic_order": "none"}, "notes_on_the_results": {"notes": ["The values aren't for the structure given, but for the one to which it relaxes again in PBEsol without spin–orbit coupling, where its volume is 3.4% smaller.", "The density of states is averaged over much less than 0.1 eV, and a mean over that range differs from it.", "With an eighth of the points on the mesh for the Fermi surface, λ comes out within 1%. The full mesh's density of states is within 3% of the converged one. The phonons' own mesh wasn't refined. The phonons were calculated directly at none of the wavevectors that would double the primitive cell, so an instability there could be missed."]}, "run_times": {"this_property": ["PBEsol single point, 2 runs (6 atoms): 6 s (96 k-points) and 20 s (800 k-points) on 4 vCPUs (Intel Xeon).", "PBEsol relaxation (6 atoms, 320 k-points, 7 steps): 24 s on 4 vCPUs (Intel Xeon).", "PBEsol+SOC DFPT electron–phonon coupling with its ground state, Boltzmann resistivity and Eliashberg equations (6 atoms, 405 k-points, 15-point q-mesh, 7,680-point fine k- and q-mesh): 3.8 h on 60 vCPUs (Intel Xeon).", "Together these used 231 vCPU-hours."]}}